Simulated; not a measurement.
{"formula": "Ti3Mn2Ag", "space_group": "P4/mmm", "property": "magnetic ground state among collinear orders", "method": {"name": "r²SCAN", "program": "dft", "known_error": "On metals of V to Ni other than oxides and halides in our tests, it told rightly whether a magnet has a net moment or is an antiferromagnet in 82 of 96, made strong magnets' net moments 14% too large on average, and gave moments to 13 of 22 that have no magnetic order. Its competing phases and elements may have used any of our builds. Put on one zero, their energies agreed within 0.13 meV per atom in nine of ten, but about one magnetic run in fifty ended in another state."}, "values": {"magnetic_order": "none", "kind_of_order_is_decided_in_this_method": true, "net_moment_μB_per_formula_unit": 0.0}, "structure": {"cell": {"a": 2.984, "c": 9.746}, "sites": [["Ti", "1a", 0, 0, 0], ["Ti", "2g", 0, 0, 0.2939], ["Mn", "2h", 0.5, 0.5, 0.1573], ["Ag", "1d", 0.5, 0.5, 0.5]], "relaxed_in": "r²SCAN", "starting_structure": "a calculated one from the Open Quantum Materials Database"}, "ground_state": {"method": "r²SCAN", "program": "dft", "energy_above_hull_meV_per_atom": 21}, "notes_on_the_results": {"notes": ["This is the lowest state found from 15 collinear starts. With the two compared states relaxed and with the full k-points, the best magnetic state is antiferromagnetic, with moments of up to 2.7 μB, and lies 25 meV per Mn higher."]}}